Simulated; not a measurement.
{"material": "amorphous SiO₂/largely crystalline HfO₂ with an oxide layer of 75% Tb and 25% Sc", "family": "dipole layers between amorphous silica and largely crystalline hafnia", "design": {"dopant": "Sc", "codopant": "Tb", "share": 75}, "added_cations_1e14_per_cm2": {"Sc": 1.81, "Tb": 5.44}, "method": "Learned potentials made this structure. NEP89 quenched the two films, and PET-MAD relaxed them, and then, with every mass set to 25 u, melted the middle of the stack at 5000 K, held it at 3200 K for 4.5 ps, cooled it to 1400 K in 9 ps and then to 100 K, and relaxed it. r²SCAN in our DFT code at 500 eV (PAW, Γ point, dipole correction) then relaxed it for up to 12 steps, towards 0.12 eV/Å. Atoms tagged 0 stayed where the potentials put them, and those tagged 2 moved as one body. The undoped stacks' and crystalline oxides' values were calculated beforehand in our DFT code, with the same PAW files. A threshold shift is the vacuum step of a blank, which is the same stack with a layer of HfO₂, less this stack's. The learned potential is poor for open 4f shells, so it melted Y in place of Tb, and only the DFT relaxation tells the two apart. There Tb is trivalent, with its 4f electrons held in the core, so their levels are left out of the gap.", "check_against_measurements": "This method missed its check: for six elements, differences between mean shifts were 0.32 V off, where 0.25 was allowed and predicting no change gives 0.44. That supports a large change's direction, and not its size. The other quantities are unchecked. Measured with Sc alone, in other stacks: −0.05 V for a whole film of its oxide, with fixed charge taken out (Adachi et al., ECS Transactions 11(4), 157, 2007). No measured shift was compared for Tb.", "limits": "There is no silicon channel, gate metal or fixed charge, and the layer was put at the interface by hand. The potentials have no explicit long-range electrostatics. PET-MAD's energies favour large dipoles more than r²SCAN's do, so it probably exaggerates differences between layers. The slab's free faces can set its gap. The melt's height is fixed by an assumed volume for each oxide, which the added thickness mostly repeats.", "note": "This is one small glass. Its step scatters from glass to glass by 0.6 to 1.2 V, depending on the layer, so only the mean of many is a prediction. A state's shares are as our DFT code divides it among the atoms, and another division would give other shares.", "caution": "Some of these results are doubtful; see the notes after them.", "zero_of_the_shifts": "The blank only adds HfO₂ to HfO₂, which should shift nothing, yet its vacuum step lies 0.26 ± 0.05 V from that of the stack with no layer, for an unknown cause. So the zero of these shifts is unsure by about that much, and those from the blank were mostly more negative than the measured ones. This layer's mean shift is negative from the blank and positive from the stack with no layer, so the calculation doesn't show which way it moves a threshold.", "threshold_shift_of_all_cells_V": {"mean": -0.254, "standard_error": 0.078, "cells": 127, "mean_from_the_stack_with_no_layer": 0.014}, "r2SCAN": {"vacuum_step_hafnia_less_silica_eV": -0.713, "slab_gap_eV": 4.045, "highest_filled_state_shares": {"Si": 0.0, "O": 0.95, "Hf": 0.05, "Tb": 0.0, "Sc": 0.0}, "lowest_empty_state_shares": {"Si": 0.03, "O": 0.44, "Hf": 0.12, "Tb": 0.1, "Sc": 0.3}, "threshold_shift_V": -0.903, "largest_force_left_eV_per_angstrom": 0.216, "dopants": {"Sc": {"effective_coordination_number": 3.71, "oxygen_bond_angstrom": 1.995, "share_of_its_oxygens_on_Si": 0.5, "share_of_its_oxygens_on_Hf": 0.12}, "Tb": {"effective_coordination_number": 5.13, "oxygen_bond_angstrom": 2.249, "share_of_its_oxygens_on_Si": 0.48, "share_of_its_oxygens_on_Hf": 0.52}}, "Si_O_Si_bridges": 40, "oxygens_on_one_Si": 16, "O_O_bonds": 0}, "structure_from_the_learned_potentials": {"cell_angstrom": [10.5, 10.5, 29.0], "elements": "Si O Si O O O O O O Si O O O O Si Si O Si O Si O O O O Si O Si Si O O Si O O Si Si Si O O O Si O Si O O O Si Si Si Si O O O O O O O O O O O Si Si O O Si O O Si O O O O Hf O O O O O O O O O O O Hf Hf Hf O Hf O O O O O Hf Hf O O Hf O Hf O O O Hf O O O O Hf Hf O O Hf O O O O Hf Hf O O Hf Hf O O Hf O O Hf O O O Hf Hf O O O Hf O Hf O Hf O Tb O O O O Tb O O Tb O O O O Sc Tb Tb O Sc O Tb", "tags": "11101010110010101110000110000110000010011010110111100110111000100001110011112122211211121222111221212222121122212221211121121112211112211221222211111111111111111111", "positions_angstrom": [[6.575, 9.16, 10.814], [10.124, 1.508, 10.358], [2.434, 7.013, 10.926], [9.895, 1.526, 6.166], [8.464, 1.999, 12.292], [2.95, 8.216, 5.443], [3.631, 6.461, 11.825], [3.954, 6.67, 8.868], [2.014, 2.273, 10.443], [3.311, 2.531, 11.372], [7.539, 0.433, 5.397], [5.524, 9.154, 5.368], [1.138, 7.242, 11.914], [8.316, 4.594, 7.809], [9.077, 9.26, 15.718], [4.426, 3.384, 8.691], [3.851, 1.058, 11.823], [7.286, 4.437, 9.012], [2.905, 3.393, 12.643], [0.412, 2.685, 6.708], [1.203, 8.597, 7.355], [1.874, 0.763, 8.333], [1.94, 2.366, 6.292], [7.371, 5.881, 9.758], [7.661, 6.34, 11.271], [10.326, 4.081, 6.143], [7.068, 9.426, 5.838], [8.041, 10.284, 8.438], [0.317, 2.795, 8.337], [5.443, 8.671, 9.824], [7.981, 3.184, 16.962], [9.375, 7.399, 7.389], [2.1, 6.208, 6.938], [9.219, 7.242, 5.771], [4.06, 9.236, 6.098], [2.875, 1.327, 7.143], [9.565, 2.864, 16.62], [3.12, 4.274, 8.363], [8.546, 5.795, 5.446], [9.145, 2.744, 11.016], [4.368, 10.018, 13.994], [1.636, 7.568, 6.165], [7.104, 7.826, 11.544], [5.764, 4.244, 8.338], [7.938, 3.318, 10.034], [4.963, 0.435, 12.798], [8.265, 1.59, 6.274], [4.1, 8.253, 9.107], [10.244, 7.85, 11.294], [4.448, 3.106, 10.307], [7.681, 10.0, 9.97], [0.289, 7.352, 5.238], [3.415, 0.221, 6.099], [9.256, 6.538, 11.67], [2.85, 8.449, 10.162], [9.588, 9.929, 8.102], [8.568, 4.912, 14.235], [6.024, 10.08, 11.959], [5.667, 7.106, 14.655], [7.849, 1.303, 7.853], [10.303, 8.498, 8.152], [2.657, 5.803, 8.412], [1.763, 6.037, 9.75], [7.112, 9.356, 7.47], [8.732, 4.411, 6.265], [4.313, 8.902, 7.649], [8.168, 8.371, 5.237], [0.969, 1.748, 9.374], [9.284, 0.261, 18.317], [10.359, 8.019, 9.69], [4.19, 2.051, 7.789], [7.878, 3.098, 5.772], [4.053, 10.183, 18.439], [4.596, 9.372, 16.611], [0.74, 5.893, 20.142], [5.894, 0.757, 17.958], [0.652, 4.334, 23.762], [3.864, 1.614, 15.596], [4.154, 4.334, 23.762], [0.653, 9.583, 23.763], [9.405, 1.925, 21.753], [4.314, 0.904, 20.015], [2.296, 0.176, 17.335], [7.654, 9.582, 23.762], [2.76, 10.417, 15.272], [4.275, 7.422, 16.036], [6.055, 7.018, 19.52], [4.155, 9.583, 23.762], [0.725, 9.993, 18.446], [5.904, 9.9, 21.943], [5.902, 1.927, 21.753], [9.405, 9.9, 21.942], [7.55, 0.727, 20.151], [7.74, 4.764, 17.033], [9.444, 6.65, 19.487], [2.403, 8.432, 23.333], [4.15, 7.143, 23.7], [2.608, 9.168, 19.362], [9.405, 3.183, 23.335], [10.071, 3.876, 11.702], [4.154, 5.768, 22.232], [7.656, 4.334, 23.763], [7.656, 7.141, 23.703], [4.155, 1.893, 23.709], [7.428, 9.874, 18.526], [2.404, 4.652, 21.944], [0.278, 8.215, 19.258], [0.561, 0.731, 20.037], [9.405, 4.647, 21.94], [5.904, 3.183, 23.336], [9.405, 8.432, 23.334], [4.988, 3.652, 18.796], [0.654, 7.141, 23.707], [4.155, 0.521, 22.237], [2.398, 7.178, 21.749], [4.072, 6.174, 19.905], [0.655, 1.892, 23.708], [5.157, 4.294, 13.946], [3.822, 5.015, 17.955], [0.299, 4.142, 17.456], [2.406, 1.93, 21.754], [5.877, 1.509, 13.573], [9.383, 1.839, 19.654], [2.404, 3.185, 23.337], [10.135, 6.047, 17.627], [7.958, 7.998, 18.963], [2.175, 7.265, 19.667], [5.905, 4.65, 21.944], [5.905, 7.176, 21.751], [5.874, 2.112, 19.57], [5.588, 8.945, 19.216], [2.247, 3.864, 17.461], [7.64, 5.81, 20.105], [7.655, 0.518, 22.235], [0.654, 5.77, 22.233], [8.906, 10.397, 14.622], [3.875, 5.371, 15.979], [7.654, 1.891, 23.705], [0.656, 0.52, 22.236], [2.558, 6.791, 17.73], [7.656, 5.767, 22.233], [9.407, 7.176, 21.751], [5.904, 8.433, 23.332], [2.405, 9.904, 21.945], [10.073, 0.516, 12.979], [10.252, 3.53, 19.2], [0.917, 5.161, 14.902], [5.457, 6.588, 17.633], [6.872, 5.32, 12.222], [0.843, 7.107, 15.987], [7.703, 2.615, 18.502], [9.196, 7.693, 15.184], [5.925, 0.6, 15.611], [2.576, 8.228, 15.271], [7.627, 9.405, 16.545], [1.391, 0.617, 14.141], [10.495, 9.249, 16.584], [5.12, 5.975, 13.01], [3.234, 3.58, 14.775], [7.571, 6.288, 15.622], [9.845, 9.184, 12.006], [10.222, 5.132, 13.231], [7.101, 2.486, 15.785], [7.085, 3.317, 13.59]]}, "structure_after_r2SCAN": {"cell_angstrom": [10.5, 10.5, 29.0], "elements": "Si O Si O O O O O O Si O O O O Si Si O Si O Si O O O O Si O Si Si O O Si O O Si Si Si O O O Si O Si O O O Si Si Si Si O O O O O O O O O O O Si Si O O Si O O Si O O O O Hf O O O O O O O O O O O Hf Hf Hf O Hf O O O O O Hf Hf O O Hf O Hf O O O Hf O O O O Hf Hf O O Hf O O O O Hf Hf O O Hf Hf O O Hf O O Hf O O O Hf Hf O O O Hf O Hf O Hf O Tb O O O O Tb O O Tb O O O O Sc Tb Tb O Sc O Tb", "tags": "11101010110010101110000110000110000010011010110111100110111000100001110011112122211211121222111221212222121122212221211121121112211112211221222211111111111111111111", "positions_angstrom": [[6.53, 9.199, 10.811], [10.112, 1.534, 10.355], [2.366, 7.023, 10.899], [9.895, 1.526, 6.166], [8.418, 2.072, 12.234], [2.95, 8.216, 5.443], [3.566, 6.5, 11.8], [3.954, 6.67, 8.868], [1.997, 2.352, 10.404], [3.29, 2.567, 11.343], [7.539, 0.433, 5.397], [5.524, 9.154, 5.368], [1.072, 7.22, 11.902], [8.316, 4.594, 7.809], [8.919, 9.517, 15.581], [4.426, 3.384, 8.691], [3.763, 1.057, 11.743], [7.271, 4.473, 8.993], [2.925, 3.473, 12.59], [0.412, 2.685, 6.708], [1.203, 8.597, 7.355], [1.874, 0.763, 8.333], [1.94, 2.366, 6.292], [7.333, 5.944, 9.688], [7.598, 6.368, 11.213], [10.326, 4.081, 6.143], [7.068, 9.426, 5.838], [8.041, 10.284, 8.438], [0.317, 2.795, 8.337], [5.366, 8.732, 9.851], [7.755, 3.502, 16.859], [9.375, 7.399, 7.389], [2.1, 6.208, 6.938], [9.219, 7.242, 5.771], [4.06, 9.236, 6.098], [2.875, 1.327, 7.143], [9.346, 3.431, 16.452], [3.12, 4.274, 8.363], [8.546, 5.795, 5.446], [9.136, 2.808, 10.986], [4.267, 10.074, 13.935], [1.636, 7.568, 6.165], [7.052, 7.85, 11.514], [5.764, 4.244, 8.338], [7.932, 3.376, 10.018], [4.884, 0.479, 12.738], [8.265, 1.59, 6.274], [4.06, 8.261, 9.103], [10.191, 7.863, 11.283], [4.456, 3.119, 10.302], [7.656, 10.01, 9.965], [0.289, 7.352, 5.238], [3.415, 0.221, 6.099], [9.19, 6.56, 11.61], [2.776, 8.448, 10.119], [9.588, 9.929, 8.102], [8.526, 5.071, 14.092], [5.989, 10.118, 11.96], [5.709, 7.292, 14.431], [7.849, 1.303, 7.853], [10.303, 8.498, 8.152], [2.657, 5.803, 8.412], [1.73, 6.034, 9.725], [7.112, 9.356, 7.47], [8.732, 4.411, 6.265], [4.313, 8.902, 7.649], [8.168, 8.371, 5.237], [0.966, 1.757, 9.37], [9.096, 0.551, 18.17], [10.353, 8.038, 9.69], [4.19, 2.051, 7.789], [7.878, 3.098, 5.772], [3.875, 10.419, 18.326], [4.476, 9.616, 16.522], [0.382, 6.112, 20.028], [5.736, 1.012, 17.844], [0.379, 4.585, 23.616], [3.819, 1.734, 15.488], [3.88, 4.586, 23.616], [0.38, 9.834, 23.617], [9.132, 2.176, 21.607], [4.07, 1.178, 19.858], [2.121, 0.43, 17.231], [7.38, 9.833, 23.616], [2.644, 10.613, 15.221], [4.29, 7.723, 15.736], [5.776, 7.304, 19.408], [3.881, 9.834, 23.616], [0.538, 10.216, 18.309], [5.631, 10.151, 21.797], [5.629, 2.178, 21.607], [9.131, 10.151, 21.796], [7.335, 0.994, 20.008], [7.119, 4.969, 16.815], [9.146, 6.874, 19.296], [2.129, 8.684, 23.187], [3.877, 7.394, 23.554], [2.441, 9.227, 19.066], [9.131, 3.434, 23.189], [10.077, 3.92, 11.675], [3.881, 6.019, 22.086], [7.382, 4.585, 23.617], [7.383, 7.392, 23.557], [3.882, 2.144, 23.563], [7.252, 10.147, 18.426], [2.13, 4.903, 21.798], [0.059, 8.396, 19.003], [0.334, 0.894, 19.928], [9.131, 4.898, 21.794], [5.631, 3.434, 23.19], [9.131, 8.683, 23.188], [4.768, 3.9, 18.64], [0.38, 7.392, 23.56], [3.882, 0.772, 22.091], [2.125, 7.43, 21.603], [3.811, 6.408, 19.756], [0.381, 2.143, 23.562], [5.161, 4.417, 14.002], [3.633, 5.255, 17.716], [0.32, 4.469, 17.224], [2.132, 2.181, 21.608], [5.755, 1.623, 13.452], [9.244, 2.124, 19.502], [2.13, 3.436, 23.191], [9.656, 6.218, 17.426], [7.698, 8.264, 18.877], [1.894, 7.384, 19.542], [5.632, 4.902, 21.798], [5.631, 7.427, 21.605], [5.661, 2.376, 19.432], [5.389, 9.231, 19.138], [2.262, 3.919, 17.006], [7.347, 6.053, 19.948], [7.382, 0.769, 22.089], [0.38, 6.021, 22.087], [8.706, 10.657, 14.493], [3.656, 5.781, 15.744], [7.38, 2.142, 23.559], [0.382, 0.771, 22.09], [1.88, 6.417, 17.759], [7.383, 6.018, 22.087], [9.134, 7.427, 21.605], [5.63, 8.684, 23.186], [2.132, 10.155, 21.799], [10.019, 0.605, 12.873], [10.355, 3.616, 18.922], [0.719, 5.375, 14.942], [5.058, 6.958, 17.516], [6.793, 5.327, 12.119], [0.655, 7.368, 15.952], [7.574, 2.953, 18.421], [9.132, 7.985, 14.998], [5.87, 0.729, 15.514], [2.437, 8.459, 15.306], [7.492, 9.588, 16.44], [1.301, 0.844, 14.075], [10.327, 9.559, 16.444], [5.081, 6.006, 12.944], [3.195, 3.708, 14.754], [7.576, 6.475, 15.431], [9.805, 9.183, 12.021], [10.207, 5.241, 13.17], [7.025, 2.597, 15.715], [7.054, 3.39, 13.561]]}, "notes_on_the_results": {"known_limit": "Where our DFT code holds a lanthanide's 4f shell in the core, it uses pslibrary's PAW files with an added f projector. That projector was set by agreement with VASP, so a repeat in VASP isn't wholly independent. "}, "run_times": ["melt and quench of 2 cells with the learned potential PET-MAD, 64 runs (164 atoms): 1,965 to 4,419 s each on 4 vCPUs (AMD EPYC, Intel Xeon).", "r²SCAN relaxation in our DFT code, 128 runs (164 atoms): 109 to 863 s each on 16 vCPUs (AMD EPYC, Intel Xeon).", "HSE06 single point in our DFT code, 4 runs (164 atoms): 542 to 845 s each on 16 vCPUs (AMD EPYC, Intel Xeon)."]}